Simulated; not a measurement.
{"formula": "Ca2Au2AsP", "space_group": "P-6m2", "property": "relaxed structure and formation energy", "method": {"name": "r²SCAN", "program": "our DFT code", "known_error": "On compounds other than oxides and halides in our tests, it missed measured formation enthalpies by 0.06 eV per atom and volumes by 1.6% on average. Its competing phases and elements may have used one too. Put on one zero, their energies agreed within 0.13 meV per atom in nine of ten, but about one magnetic run in fifty ended in another state."}, "notes": ["A learned potential took the relaxation's first steps, and DFT finished it. No distortion of lower symmetry was looked for, except any that an order of spins or orbitals brings, so the crystal may be unstable against one.", "The values with spin–orbit coupling rest on a further run, with no atom moved. All the others leave it out. In our tests on six compounds, our DFT code and VASP differed by 0.01 eV per atom on average in the coupling's effect on the formation energy.", "The hull is built from a list of measured and predicted phases of these elements, in the same method. Most of those were relaxed by a learned potential and then loosely by DFT, which in a few left the potential's cell as it was.", "In our tests the cohesive energies of 22 transition metals missed by 0.4 eV per atom on average, and a compound carries its elements' errors in proportion.", "The states at the Fermi level are averaged over about 0.1 eV.", "A label such as Au1 counts that element's sites, in the structure's order.", "Our list of phases has no other structure of this formula, so none was compared."], "values": {"formation_energy_eV_per_atom": -0.994, "energy_above_hull_meV_per_atom": 9, "cohesive_energy_eV_per_atom": 3.87, "band_gap_eV": 0.0, "states_at_fermi_level_per_eV_per_atom": 0.03, "unenhanced_sommerfeld_coefficient_mJ_per_K2_per_mol_of_atoms": 0.07, "density_g_per_cm3": 7.43, "volume_Å3_per_atom": 21.61, "magnetic_order": "none", "formation_energy_with_spin_orbit_eV_per_atom": -1.005, "band_gap_with_spin_orbit_eV": 0.0, "states_at_fermi_level_with_spin_orbit_per_eV_per_atom": 0.03, "dimensions_of_bonding": 3, "is_polar": false, "nearest_neighbours_Å": {"Au–As": 2.51, "Au–P": 2.51, "Ca–Au": 3.18}, "neighbours": {"Ca": "6 Au (3 at 3.18 and 3 at 3.22 Å), 3 P at 3.18 Å and 3 As at 3.22 Å [CaP₃As₃ octahedron, angles 85 to 94°]", "Au1": "3 P at 2.51 Å and 6 Ca at 3.18 Å [AuP₃ trigonal plane]", "Au2": "3 As at 2.51 Å and 6 Ca at 3.22 Å [AuAs₃ trigonal plane]", "As": "3 Au at 2.51 Å and 6 Ca at 3.22 Å", "P": "3 Au at 2.51 Å and 6 Ca at 3.18 Å"}, "shortest_distances_of_other_pairs_Å": {"Ca–Ca": 3.9}, "lowest_mixture_of_other_formulas": [{"formula": "CaAuAs", "space_group": "P6_3/mmc", "share_of_atoms": 0.5, "formation_energy_eV_per_atom": -0.992, "structure_is_from": "the Materials Project"}, {"formula": "CaAuP", "space_group": "P6_3/mmc", "share_of_atoms": 0.5, "formation_energy_eV_per_atom": -1.014, "structure_is_from": "the Materials Project"}], "energy_above_that_mixture_meV_per_atom": 9}, "structure": {"cell": {"a": 4.342, "c": 7.943}, "sites": [["Ca", "2g", 0, 0, 0.2454], ["Au", "1c", "1/3", "2/3", 0], ["Au", "1f", "2/3", "1/3", 0.5], ["As", "1d", "1/3", "2/3", 0.5], ["P", "1e", "2/3", "1/3", 0]], "relaxed_in": "r²SCAN", "before_relaxation": {"source": "a calculated one from the Open Quantum Materials Database", "space_group": "P-6m2", "cell": {"a": 4.38, "c": 7.986}, "sites": [["Ca", "2g", 0, 0, 0.2459], ["Au", "1c", "1/3", "2/3", 0], ["Au", "1f", "2/3", "1/3", 0.5], ["As", "1d", "1/3", "2/3", 0.5], ["P", "1e", "2/3", "1/3", 0]]}}, "notes_on_the_results": {"notes": ["Through its 3 As and 3 P, Ca shares faces with 2 Ca, edges with 6 Ca and 6 Au, and corners with 12 Ca (Ca–P/As–Ca 134°) and 6 Au. Through its 3 P, Au1 shares edges with 6 Ca, and corners with 6 Ca and 6 Au (Au–P–Au 120°). Through its 3 As, Au2 shares edges with 6 Ca, and corners with 6 Ca and 6 Au (Au–As–Au 120°).", "The formation energy is relative to fcc Ca, fcc Au, black As (not its usual form) and black P (measured enthalpies usually start from red P or else from white P, which lies higher).", "No lower state came from starting with parallel spins.", "It has no gap, as the valence and conduction bands overlap, by at least 0.22 eV.", "With spin–orbit coupling it has no gap, as the valence and conduction bands overlap by at least 0.25 eV. Without it there is none, as they overlap by at least 0.22 eV. The two overlaps come from different k-points, so a change in them needn't all be the coupling's."]}, "run_times": {"relaxation_and_ground_state": ["The learned potential PET-MAD, first guess at the structure, which DFT may not use (6 atoms): 9 s on 4 vCPUs (AMD EPYC).", "Our DFT code, r²SCAN single point, 6 runs (6 atoms): from 7 s (320 k-points, light settings) to 14 s (1,008 k-points) on 4 vCPUs (AMD EPYC), summing to 62 s.", "Our DFT code, r²SCAN relaxation (6 atoms, 196 k-points, 4 steps): 13 s on 4 vCPUs (AMD EPYC).", "Our DFT code, r²SCAN single point with band energies, 3 runs (6 atoms, 405 k-points): from 11 s (bands at 33 k-points) to 22 s (bands at 155 k-points) on 4 vCPUs (AMD EPYC), summing to 48 s.", "Our DFT code, r²SCAN single point with band energies (6 atoms, 405 k-points, bands at 442 k-points): 14 s on 16 vCPUs (AMD EPYC).", "Our DFT code, r²SCAN single point with density of states (6 atoms, 196 k-points, 1,568-point k-mesh for the density of states): 15 s on 4 vCPUs (AMD EPYC).", "Our DFT code, r²SCAN+SOC single point with density of states (6 atoms, 196 k-points, 1,568-point k-mesh for the density of states): 32 s on 16 vCPUs (AMD EPYC).", "Our DFT code, r²SCAN+SOC single point with band energies (6 atoms, 196 k-points, bands at 12 k-points): 21 s on 4 vCPUs (AMD EPYC).", "Together these used 23 vCPU-minutes."]}}